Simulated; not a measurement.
{"material": "amorphous SiO₂/largely crystalline HfO₂ with an oxide layer of 50% Ca and 50% V", "family": "dipole layers between amorphous silica and largely crystalline hafnia", "design": {"dopant": "V", "codopant": "Ca", "share": 50}, "added_cations_1e14_per_cm2": {"Ca": 3.63, "V": 3.63}, "method": "Learned potentials made this structure. NEP89 quenched the two films, and PET-MAD relaxed them, and then, with every mass set to 25 u, melted the middle of the stack at 5000 K, held it at 3200 K for 4.5 ps, cooled it to 1400 K in 9 ps and then to 100 K, and relaxed it. r²SCAN at 500 eV (PAW, Γ point, dipole correction) then relaxed it for up to 12 steps, towards 0.12 eV/Å. Atoms tagged 0 stayed where the potentials put them, and those tagged 2 moved as one body. The undoped stacks' and crystalline oxides' values were calculated beforehand in the DFT code, with the same PAW files. A threshold shift is the vacuum step of a blank, which is the same stack with a layer of HfO₂, less this stack's.", "check_against_measurements": "This method missed its check: for six elements, differences between mean shifts were 0.32 V off, where 0.25 was allowed and predicting no change gives 0.44. That supports a large change's direction, and not its size. The other quantities are unchecked. No measured shift was compared for Ca. No measured shift was compared for V.", "limits": "There is no silicon channel, gate metal or fixed charge, and the layer was put at the interface by hand. The potentials have no explicit long-range electrostatics. PET-MAD's energies favour large dipoles more than r²SCAN's do, so it probably exaggerates differences between layers. The slab's free faces can set its gap. The melt's height is fixed by an assumed volume for each oxide, which the added thickness mostly repeats.", "note": "This is one small glass. Its step scatters from glass to glass by 0.6 to 1.2 V, depending on the layer, so only the mean of many is a prediction. A state's shares are as the DFT code divides it among the atoms, and another division would give other shares.", "zero_of_the_shifts": "The blank only adds HfO₂ to HfO₂, which should shift nothing, yet its vacuum step lies 0.26 ± 0.05 V from that of the stack with no layer, for an unknown cause. So the zero of these shifts is unsure by about that much, and those from the blank were mostly more negative than the measured ones.", "threshold_shift_of_all_cells_V": {"mean": -0.454, "standard_error": 0.074, "cells": 126, "mean_from_the_stack_with_no_layer": -0.197}, "r2SCAN": {"vacuum_step_hafnia_less_silica_eV": -1.267, "slab_gap_eV": 2.564, "highest_filled_state_shares": {"O": 0.94, "Si": 0.03, "Hf": 0.01, "Ca": 0.01, "V": 0.01}, "lowest_empty_state_shares": {"O": 0.28, "Si": 0.0, "Hf": 0.04, "Ca": 0.01, "V": 0.68}, "threshold_shift_V": 0.24, "largest_force_left_eV_per_angstrom": 0.064, "dopants": {"Ca": {"effective_coordination_number": 5.32, "oxygen_bond_angstrom": 2.364, "share_of_its_oxygens_on_Si": 0.24, "share_of_its_oxygens_on_Hf": 0.62}, "V": {"effective_coordination_number": 3.65, "oxygen_bond_angstrom": 1.695, "share_of_its_oxygens_on_Si": 0.13, "share_of_its_oxygens_on_Hf": 0.47}}, "Si_O_Si_bridges": 45, "oxygens_on_one_Si": 6, "O_O_bonds": 0}, "structure_from_the_learned_potentials": {"cell_angstrom": [10.5, 10.5, 29.0], "elements": "O Si O Si O O O O O O Si O Si O O O O Si O Si O O O Si O O Si O O O O Si Si Si O O Si O Si O O O O O O O Si Si Si O Si O Si Si O Si O O O O Si O Si Si O O O O O O Si O O Hf O O O O O O O Hf O O Hf O O Hf Hf Hf Hf O O O O O Hf O O O O O Hf O Hf Hf Hf O Hf O Hf Hf O O O Hf O Hf Hf O O O O Hf O O O O O O Hf O O Hf O O Hf O O Hf Hf O O O O O O O Ca O Ca O O V O O O O O V Ca V O O Ca V", "tags": "1000110001011011010110111001100111110001110011100010011110000100000001001121121222111222111222112121122121211221121121122122122221122211211222111111111111111111111111", "positions_angstrom": [[1.499, 3.7, 9.651], [8.499, 0.38, 6.309], [6.005, 5.307, 7.902], [9.253, 5.872, 6.844], [6.546, 2.27, 12.009], [6.582, 3.977, 10.118], [2.183, 1.842, 8.09], [8.112, 10.235, 7.753], [0.698, 2.908, 6.17], [6.206, 9.127, 9.431], [9.8, 2.844, 7.017], [9.297, 5.142, 10.171], [1.03, 2.175, 9.174], [5.594, 0.103, 7.283], [1.873, 7.126, 15.108], [7.661, 9.83, 14.308], [1.512, 9.627, 7.759], [6.277, 8.079, 10.692], [10.091, 1.973, 8.353], [8.896, 6.644, 9.739], [4.177, 4.048, 9.365], [7.318, 10.379, 5.297], [6.877, 1.077, 9.59], [2.884, 4.264, 10.293], [7.014, 8.624, 12.043], [7.854, 5.862, 6.012], [1.434, 7.113, 5.995], [8.221, 0.365, 11.882], [2.848, 8.336, 9.672], [1.994, 0.681, 5.73], [9.397, 4.352, 7.383], [0.172, 7.833, 11.969], [7.636, 1.528, 10.957], [3.862, 3.746, 13.174], [0.001, 3.836, 12.285], [4.75, 7.579, 11.157], [5.011, 2.874, 6.094], [5.503, 6.865, 5.794], [4.252, 7.87, 5.802], [7.335, 6.933, 10.168], [10.461, 6.586, 12.998], [1.161, 1.209, 10.446], [9.069, 6.907, 8.108], [4.816, 9.271, 5.086], [9.98, 7.607, 10.512], [2.8, 5.813, 10.753], [6.496, 3.905, 11.748], [2.5, 8.381, 8.15], [2.096, 2.129, 6.486], [8.59, 2.023, 6.287], [3.097, 7.414, 10.961], [5.71, 4.23, 5.513], [5.738, 3.947, 8.778], [9.24, 4.053, 11.397], [7.881, 4.518, 12.282], [8.168, 9.517, 12.777], [8.79, 2.616, 10.697], [1.685, 7.072, 7.615], [0.053, 6.23, 5.876], [9.991, 10.393, 6.003], [1.025, 9.971, 6.229], [5.201, 4.474, 12.522], [6.66, 10.376, 8.465], [6.28, 5.552, 6.301], [3.852, 8.416, 7.269], [5.303, 1.534, 5.212], [3.381, 3.003, 6.06], [5.571, 2.79, 7.639], [1.128, 8.597, 5.4], [4.272, 2.494, 14.09], [5.718, 0.02, 5.66], [2.946, 6.941, 5.309], [1.993, 0.154, 15.889], [6.344, 4.002, 19.753], [6.474, 9.224, 22.094], [5.068, 2.903, 16.991], [1.035, 5.262, 20.304], [6.471, 3.978, 22.095], [8.252, 4.629, 20.284], [8.224, 3.652, 23.906], [8.223, 8.903, 23.907], [4.721, 5.092, 22.389], [7.053, 4.102, 15.58], [4.768, 5.2, 20.284], [2.926, 2.108, 19.798], [9.972, 9.226, 22.091], [1.23, 1.209, 23.854], [8.222, 10.341, 22.381], [10.108, 0.541, 19.591], [3.361, 1.37, 16.222], [10.033, 4.173, 19.418], [9.975, 1.251, 21.9], [4.724, 1.209, 23.853], [2.97, 3.979, 22.096], [4.63, 10.283, 20.333], [9.726, 7.568, 15.602], [4.724, 10.34, 22.382], [8.246, 0.114, 20.282], [1.22, 3.65, 23.914], [7.335, 2.394, 19.018], [4.579, 5.326, 15.841], [6.473, 6.502, 21.904], [2.972, 7.756, 23.485], [2.552, 6.038, 17.639], [2.972, 2.503, 23.481], [2.544, 5.101, 15.925], [9.973, 2.505, 23.482], [0.32, 5.071, 15.423], [3.066, 9.312, 19.522], [1.218, 8.903, 23.908], [1.222, 5.09, 22.388], [6.394, 0.822, 19.714], [6.385, 9.815, 18.284], [2.975, 1.256, 21.893], [4.972, 2.413, 19.984], [2.918, 5.901, 19.536], [4.718, 3.65, 23.909], [10.095, 7.437, 19.759], [6.687, 9.807, 16.15], [9.976, 3.975, 22.095], [8.215, 1.213, 23.851], [10.232, 9.163, 18.744], [1.229, 6.462, 23.857], [1.221, 10.342, 22.38], [1.464, 0.002, 20.286], [2.977, 6.506, 21.901], [2.971, 9.23, 22.099], [9.972, 6.501, 21.904], [8.224, 6.461, 23.859], [5.057, 0.199, 15.664], [6.39, 7.778, 18.65], [6.471, 1.252, 21.895], [4.724, 8.899, 23.907], [6.473, 7.753, 23.486], [9.903, 0.908, 17.554], [9.952, 6.014, 18.437], [9.973, 7.758, 23.483], [2.824, 3.85, 19.11], [0.515, 2.404, 19.598], [6.47, 2.504, 23.479], [8.224, 5.091, 22.386], [4.723, 6.459, 23.863], [3.161, 0.721, 18.304], [4.354, 7.776, 19.111], [1.827, 7.97, 11.893], [3.618, 0.339, 11.569], [6.435, 5.259, 18.074], [7.45, 1.187, 16.456], [6.414, 1.976, 14.454], [9.491, 2.204, 15.207], [0.338, 9.454, 16.476], [1.754, 7.773, 19.76], [1.72, 1.2, 13.201], [0.337, 6.637, 14.72], [2.331, 3.128, 16.117], [3.108, 3.245, 11.67], [8.049, 7.618, 19.643], [2.763, 4.685, 13.837], [6.855, 7.826, 16.736], [8.947, 2.08, 16.737], [8.593, 5.748, 16.649], [2.415, 1.37, 11.736], [9.728, 8.98, 12.698], [9.266, 3.616, 17.554], [0.788, 3.077, 14.129], [5.743, 4.373, 16.613]]}, "structure_after_r2SCAN": {"cell_angstrom": [10.5, 10.5, 29.0], "elements": "O Si O Si O O O O O O Si O Si O O O O Si O Si O O O Si O O Si O O O O Si Si Si O O Si O Si O O O O O O O Si Si Si O Si O Si Si O Si O O O O Si O Si Si O O O O O O Si O O Hf O O O O O O O Hf O O Hf O O Hf Hf Hf Hf O O O O O Hf O O O O O Hf O Hf Hf Hf O Hf O Hf Hf O O O Hf O Hf Hf O O O O Hf O O O O O O Hf O O Hf O O Hf O O Hf Hf O O O O O O O Ca O Ca O O V O O O O O V Ca V O O Ca V", "tags": "1000110001011011010110111001100111110001110011100010011110000100000001001121121222111222111222112121122121211221121121122122122221122211211222111111111111111111111111", "positions_angstrom": [[1.509, 3.704, 9.641], [8.499, 0.38, 6.309], [6.005, 5.307, 7.902], [9.253, 5.872, 6.844], [6.673, 2.237, 11.974], [6.615, 3.956, 10.092], [2.183, 1.842, 8.09], [8.112, 10.235, 7.753], [0.698, 2.908, 6.17], [6.236, 9.111, 9.416], [9.8, 2.844, 7.017], [9.393, 5.159, 10.168], [1.028, 2.179, 9.166], [5.594, 0.103, 7.283], [2.06, 6.99, 14.879], [7.823, 9.84, 14.192], [1.512, 9.627, 7.759], [6.334, 8.063, 10.668], [10.091, 1.973, 8.353], [8.952, 6.645, 9.728], [4.183, 4.069, 9.333], [7.318, 10.379, 5.297], [6.896, 1.083, 9.57], [2.903, 4.247, 10.278], [7.096, 8.631, 11.995], [7.854, 5.862, 6.012], [1.434, 7.113, 5.995], [8.377, 0.33, 11.744], [2.894, 8.289, 9.656], [1.994, 0.681, 5.73], [9.397, 4.352, 7.383], [0.263, 7.809, 11.887], [7.733, 1.517, 10.89], [3.97, 3.622, 13.074], [0.078, 3.77, 12.252], [4.817, 7.557, 11.146], [5.011, 2.874, 6.094], [5.503, 6.865, 5.794], [4.252, 7.87, 5.802], [7.393, 6.913, 10.167], [10.546, 6.504, 12.833], [1.178, 1.197, 10.422], [9.069, 6.907, 8.108], [4.816, 9.271, 5.086], [10.052, 7.638, 10.436], [2.848, 5.787, 10.778], [6.596, 3.874, 11.717], [2.5, 8.381, 8.15], [2.096, 2.129, 6.486], [8.59, 2.023, 6.287], [3.17, 7.388, 10.949], [5.71, 4.23, 5.513], [5.738, 3.947, 8.778], [9.328, 4.045, 11.367], [7.968, 4.51, 12.24], [8.295, 9.506, 12.67], [8.857, 2.633, 10.628], [1.685, 7.072, 7.615], [0.053, 6.23, 5.876], [9.991, 10.393, 6.003], [1.025, 9.971, 6.229], [5.284, 4.414, 12.471], [6.66, 10.376, 8.465], [6.28, 5.552, 6.301], [3.852, 8.416, 7.269], [5.303, 1.534, 5.212], [3.381, 3.003, 6.06], [5.571, 2.79, 7.639], [1.128, 8.597, 5.4], [4.398, 2.354, 13.957], [5.718, 0.02, 5.66], [2.946, 6.941, 5.309], [2.134, 0.047, 15.698], [6.66, 3.9, 19.498], [6.803, 9.156, 21.827], [5.28, 2.773, 16.743], [1.36, 5.198, 20.044], [6.801, 3.909, 21.828], [8.574, 4.517, 20.014], [8.554, 3.583, 23.639], [8.553, 8.835, 23.64], [5.051, 5.024, 22.122], [7.259, 3.942, 15.361], [5.116, 5.133, 20.026], [3.252, 2.045, 19.547], [10.302, 9.158, 21.823], [1.56, 1.141, 23.586], [8.552, 10.272, 22.113], [10.426, 0.465, 19.345], [3.517, 1.253, 15.984], [10.363, 4.1, 19.157], [10.305, 1.183, 21.632], [5.054, 1.141, 23.586], [3.299, 3.91, 21.829], [4.932, 10.222, 20.072], [9.925, 7.457, 15.423], [5.054, 10.271, 22.114], [8.559, 0.051, 20.02], [1.55, 3.581, 23.646], [7.617, 2.294, 18.679], [4.762, 5.165, 15.577], [6.802, 6.434, 21.637], [3.302, 7.687, 23.218], [2.838, 6.012, 17.421], [3.302, 2.434, 23.214], [2.717, 4.984, 15.771], [10.303, 2.437, 23.214], [0.483, 4.962, 15.278], [3.365, 9.236, 19.281], [1.548, 8.834, 23.64], [1.552, 5.022, 22.121], [6.706, 0.726, 19.451], [6.64, 9.64, 18.11], [3.305, 1.187, 21.626], [5.299, 2.325, 19.75], [3.252, 5.845, 19.302], [5.048, 3.581, 23.642], [10.431, 7.347, 19.494], [6.815, 9.659, 16.001], [10.305, 3.906, 21.827], [8.545, 1.144, 23.584], [10.545, 9.093, 18.488], [1.558, 6.394, 23.59], [1.551, 10.274, 22.113], [1.784, -0.067, 20.027], [3.307, 6.437, 21.634], [3.301, 9.162, 21.832], [10.302, 6.433, 21.636], [8.554, 6.393, 23.592], [5.192, 0.039, 15.489], [6.67, 7.601, 18.463], [6.8, 1.184, 21.628], [5.054, 8.831, 23.64], [6.803, 7.685, 23.218], [10.076, 0.858, 17.348], [10.281, 5.928, 18.168], [10.303, 7.689, 23.216], [3.171, 3.79, 18.863], [0.842, 2.327, 19.314], [6.8, 2.436, 23.212], [8.554, 5.023, 22.119], [5.052, 6.391, 23.596], [3.46, 0.656, 18.05], [4.633, 7.673, 18.922], [1.91, 7.974, 11.87], [3.677, 0.227, 11.372], [6.676, 5.138, 17.813], [7.562, 1.017, 16.354], [6.582, 1.805, 14.35], [9.495, 2.078, 15.046], [0.418, 9.412, 16.21], [2.054, 7.71, 19.541], [1.891, 1.1, 13.118], [0.515, 6.51, 14.537], [2.467, 3.018, 15.975], [3.205, 3.15, 11.576], [8.378, 7.503, 19.38], [2.846, 4.542, 13.709], [7.066, 7.666, 16.541], [9.022, 1.999, 16.612], [8.799, 5.638, 16.457], [2.511, 1.282, 11.624], [9.844, 8.947, 12.646], [9.503, 3.542, 17.346], [0.864, 2.931, 14.07], [5.94, 4.247, 16.37]]}, "run_times": ["melt and quench of 2 cells with the learned potential PET-MAD, 64 runs (166 atoms): 2,355 to 5,177 s each on 4 vCPUs (AMD EPYC, Intel Xeon).", "r²SCAN relaxation, 128 runs (166 atoms): 123 to 894 s each on 16 vCPUs (AMD EPYC, Intel Xeon).", "HSE06 single point, 4 runs (166 atoms): 862 to 1,132 s each on 16 vCPUs (Intel Xeon)."]}